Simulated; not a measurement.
{"formula": "NaPd2Ge2", "space_group": "I4/mmm", "property": "Bader charges", "method": {"name": "r²SCAN, with Bader's analysis of the density", "program": "our DFT code", "known_error": "In our tests on over 100 crystals, our DFT code's and VASP's mean charges of an element differed by 0.01 e in the median, and by about 0.3 e at most, in perchlorates, where our DFT code's match a calculation with all the electrons."}, "notes": ["A Bader charge is not an oxidation state: in a salt it's usually smaller, and in an alloy it also counts how the atoms share the space.", "Our own script averages the atoms' charges, and gives any maximum of the density on a bond between two like atoms of a non-metal or metalloid to those atoms.", "Electrons between the atoms, as in an electride, count as an atom's unless the density has a maximum there."], "structure": {"cell": {"a": 4.278, "c": 10.092}, "sites": [["Na", "2a", 0, 0, 0], ["Pd", "4d", 0, 0.5, 0.25], ["Ge", "4e", 0, 0, 0.3763]], "relaxed_in": "r²SCAN", "starting_structure": "a calculated one from the Alexandria database"}, "values": {"mean_charges_e": {"Na": 0.84, "Pd": -0.48, "Ge": 0.07}, "mean_basin_volumes_Å3": {"Na": 9.2, "Pd": 21.4, "Ge": 20.2}}, "ground_state": {"method": "r²SCAN", "program": "our DFT code", "energy_above_hull_meV_per_atom": 4, "magnetic_order": "none"}, "run_times": {"this_property": ["Our DFT code, r²SCAN single point with Bader charges (5 atoms, 972 k-points): 9 s on 4 vCPUs (AMD EPYC)."]}}